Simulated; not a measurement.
{"formula": "CaFe(SO4)2", "space_group": "C2/m", "property": "relaxed structure and formation energy", "method": {"name": "r²SCAN+U (U = 2.5 eV on Fe)", "program": "dft", "known_error": "On oxides and halides with a U in our tests, it missed measured formation enthalpies by 0.03 eV per atom and volumes by 1% on average. Its competing phases and elements may have used any of our builds. Put on one zero, their energies agreed within 0.13 meV per atom in nine of ten, but about one magnetic run in fifty ended in another state."}, "notes": ["A learned potential took the relaxation's first steps, and DFT finished it. No distortion of lower symmetry was looked for, except any that an order of spins or orbitals brings, so the crystal may be unstable against one.", "The hull is built from a list of measured and predicted phases of these elements, in the same method. Most of those were relaxed by a learned potential and then loosely by DFT, which in a few left the potential's cell as it was.", "The energies of the metals with a U, and of O₂, F₂ and Cl₂, each have a shift that is fitted to measured formation enthalpies.", "A label such as O1 counts that element's sites, in the structure's order.", "The formation energy is relative to fcc Ca, Fe's fitted energy, orthorhombic S₈ and O₂'s fitted energy.", "Our list of phases has no other structure of this formula, so none was compared.", "Its gap is called direct or indirect in the zone of the magnetic cell, which is twice as large as the crystal's primitive cell and folds its bands.", "In our tests on oxides, the gap in r²SCAN with a U missed measured ones by 0.5 eV on average, and was about as often too wide as too narrow.", "r²SCAN+U can choose the wrong magnetic order, or give one to a crystal that really has none.", "With a U, an order of the d orbitals can distort a crystal far more than it really does."], "caution": "Some of these results are doubtful; see the notes after them.", "structure": {"cell": {"a": 8.845, "b": 5.166, "c": 6.678, "beta": 91.41}, "sites": [["Ca", "2a", 0, 0, 0], ["Fe", "2c", 0, 0, 0.5], ["S", "4i", 0.3358, 0, 0.217], ["O", "4i", 0.18, 0, 0.2916], ["O", "4i", 0.3303, 0, 0.9977], ["O", "8j", 0.082, 0.2657, 0.7123]], "relaxed_in": "r²SCAN+U (U = 2.5 eV on Fe)", "before_relaxation": {"source": "a calculated one from the Alexandria database", "space_group": "P-3m1", "cell": {"a": 5.19, "c": 6.763}, "sites": [["Ca", "1a", 0, 0, 0], ["Fe", "1b", 0, 0, 0.5], ["S", "2d", "1/3", "2/3", 0.2193], ["O", "2d", "1/3", "2/3", 0.0015], ["O", "6i", 0.1762, 0.8238, 0.2904]]}}, "values": {"formation_energy_eV_per_atom": -2.008, "energy_above_hull_meV_per_atom": 59, "band_gap_eV": 3.29, "gap_is_direct": true, "least_direct_gap_eV": 3.29, "density_g_per_cm3": 3.14, "volume_Å3_per_atom": 12.71, "magnetic_order": "antiferromagnetic", "kind_of_order_is_decided_in_this_method": true, "net_moment_μB_per_formula_unit": 0.0, "dimensions_of_bonding": 3, "is_polar": false, "nearest_neighbours_Å": {"S–O": 1.46, "Fe–O": 2.09, "Ca–O": 2.48}, "neighbours": {"Ca": "12 O (6 at 2.48, 2 at 2.92 and 4 at 2.99 Å)", "Fe": "6 O (4 at 2.09 and 2 at 2.14 Å) [FeO₆ octahedron, angles 79 to 101°]", "S": "4 O (1 at 1.46 and 3 at 1.48 Å)", "O1": "1 S at 1.48 Å, 1 Fe at 2.14 Å (S–O–Fe 159°) and 1 Ca at 2.48 Å", "O2": "1 S at 1.46 Å and 3 Ca (1 at 2.92 and 2 at 2.99 Å)", "O3": "1 S at 1.48 Å, 1 Fe at 2.09 Å (S–O–Fe 156°) and 1 Ca at 2.48 Å"}, "shortest_distances_of_other_pairs_Å": {"Ca–S": 3.27, "Ca–Fe": 3.34}, "lowest_mixture_of_other_formulas": [{"formula": "CaSO4", "space_group": "Cmcm", "share_of_atoms": 0.5, "formation_energy_eV_per_atom": -2.49, "structure_is_from": "the Materials Project"}, {"formula": "FeSO4", "space_group": "Cmcm", "share_of_atoms": 0.5, "formation_energy_eV_per_atom": -1.642, "structure_is_from": "the Materials Project"}], "energy_above_that_mixture_meV_per_atom": 59}, "notes_on_the_results": {"notes": ["The crystal's relaxation began in space group P-3m1 with 12 atoms in the primitive cell, and didn't keep that symmetry.", "Through its 12 O, Ca shares faces with 2 Fe, and edges with 6 Ca and 6 S. Through its 6 O, Fe shares faces with 2 Ca, and corners with 6 S. Through its 4 O, S shares edges with 3 Ca, and corners with 3 Fe.", "Occupations of the d shells' natural orbitals, out of 1 for each spin, with U = 2.5 eV on Fe: Fe, majority 1.00 × 2, 0.99 × 3 and minority 0.99, 0.09, 0.07, 0.03 × 2.", "The electrons with a U may settle in several states, and this is the lowest that a search found in this cell. The orbitals with a U have less symmetry than the starting structure, and the atoms were free to follow."]}, "run_times": {"relaxation_and_ground_state": ["The learned potential PET-OMat, first guess at the structure, which DFT may not use (12 atoms): 15 s on 4 vCPUs (AMD EPYC).", "r²SCAN+U single point, 12 runs: from 7 s (12 atoms, 60 k-points, light settings) to 17 s (24 atoms, 30 k-points, spin-polarised, light settings) on 4 vCPUs (AMD EPYC), summing to 2.6 min.", "r²SCAN+U single point, 6 runs (24 atoms, spin-polarised, light settings): from 6 s to 10 s (both of those: 36 k-points) on 16 vCPUs (AMD EPYC), summing to 50 s.", "r²SCAN+U search for the lowest filling of the orbitals, 3 runs (spin-polarised, light settings): from 19 s (24 atoms, 12 k-points) to 43 s (12 atoms, 18 k-points) on 4 vCPUs (AMD EPYC), summing to 98 s.", "r²SCAN+U relaxation (12 atoms, 72 k-points, spin-polarised, 7 steps): 32 s on 4 vCPUs (AMD EPYC).", "r²SCAN+U relaxation, 5 runs (spin-polarised): from 12 s (12 atoms, 288 k-points, 2 steps) to 41 s (24 atoms, 144 k-points, 2 steps) on 16 vCPUs (AMD EPYC), summing to 1.7 min.", "r²SCAN+U single point with band energies, 2 runs (24 atoms, 144 k-points, spin-polarised): 30 s (bands at 30 k-points) and 45 s (bands at 149 k-points) on 16 vCPUs (AMD EPYC).", "Together these used 81 vCPU-minutes."]}}